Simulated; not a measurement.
{"title": "B₂H₆(g) → BH₃* + BH₃(g), at the two atoms of one dimer (bare Si and bare Si) on otherwise H-covered Si(001)-2×1, with one C atom in the nearest like top site that isn't bonded to the site", "sort": "dissociative adsorption", "process": "epitaxy on Si from the vapour, or its doping, pretreatment or contamination", "equation": "B₂H₆(g) → BH₃* + BH₃(g)", "surface": "H-covered Si(001)-2×1, with one C atom in the nearest like top site that isn't bonded to the site: rows of dimers, eight to a cell. Each dangling bond bears H, except at the reacting site. The site is the two atoms of one dimer (Si and Si), which are bare. What it costs to uncover a site isn't counted. In the equation, * marks a group on the surface.", "molecules": ["diborane"], "series": [{"series": "dissociative adsorption, as a guest atom changes (reaction: B₂H₆(g) → BH₃* + BH₃(g); crystal: Si; face: (001)-2×1; cover of the other sites: H; at the two atoms of one dimer (bare Si and bare Si))", "what_changes": "a guest atom", "here": "with one C atom in the nearest like top site that isn't bonded to the site"}, {"series": "dissociative adsorption, as the reaction changes (crystal: Si; face: (001)-2×1; cover of the other sites: H; a guest atom: with one C atom in the nearest like top site that isn't bonded to the site; at the two atoms of one dimer (bare Si and bare Si))", "what_changes": "the reaction", "here": "B₂H₆(g) → BH₃* + BH₃(g)"}], "method": {"slab": "The slab has 7 atomic layers, and was built at the bulk's r²SCAN+rVV10 lattice constants. Its lowest two layers are held, as is the underside's ending of H. The top's reconstruction and cover were chosen, and weren't tested against others. For this record DFT relaxed all but the 64 held atoms of the slab's 158 (Si₁₁₁CH₄₆), in a periodic cell of 15.37 by 15.37 Å at 90° (2.36 nm²) that is 25 Å high.", "dft": "Plane-wave PAW DFT in our DFT code, with a cutoff of 510 eV (around which the plane waves fade out), the single k-point (0.25, 0.25), Gaussian smearing of 0.02 eV and a dipole correction. Each gas is one molecule in a box, at the same cutoff. Structures were converged on r²SCAN+rVV10's own forces, to 0.03 eV/Å unless a doubt says otherwise, by our optimiser, in which a learned potential only chooses the next point. Each energy is then a single point with a search for lower electronic states, magnetic ones included. The values in HSE06-D3(BJ), rev-vdW-DF2, RPBE and ωB97M-V are such single points on r²SCAN+rVV10's structures, and not those methods' own minima or saddles. RPBE has no dispersion term, so can put a state that dispersion binds, as it does a large adsorbed molecule, far too high.", "search": "Paths were searched with the potential PET-MAD (PET-MAD-S 1.6, learned from r²SCAN without spin), with D3(BJ) added. From 2 choices of reacting atoms it relaxed 306 poses with the bonds half made, tried to climb from 30 of them to saddles, and drove the bonds from 30 other starts, and found 25 paths, repeats included. 3 of the lowest paths were then tried in DFT. A path, or another reaction altogether, may exist.", "zero_point_terms": "They are harmonic, from the vibrations of 12 atoms at and around the reacting bonds, with all the others held. Each is for r²SCAN+rVV10's own states, and needn't suit a method whose value is between others.", "warnings": "The optimiser's points go through the program's interface for dynamics, which can warn of a trajectory's energy whenever the search jumps to an unrelated structure. A real change of electronic state at a given structure shows against its single point, and is then listed as a doubt."}, "known_errors": ["This sort of step missed our check against measurements. Against 3 measured activation energies of hydrides' and HCl's sticking on Si(001) and Ge(001), with zero-point terms added and the lowest of our mechanisms for each, r²SCAN+rVV10 was off by 0.33 eV on average (98% of their mean size), and too low in each. On the same structures the error was 0.26 eV (77%) in HSE06-D3(BJ), 0.21 eV (62%) in rev-vdW-DF2, 0.19 eV (57%) in RPBE. An apparent activation energy of sticking is only a rough measure of the saddle's energy from the gas.", "In 94 random steps of this kind, a second search with two to four times the tries found a path more than 0.1 eV lower, or one with no barrier, in 6, where barriers averaged 1.0 eV. Six slower ones hadn't ended, and neither search can find a mechanism that wasn't among its routes.", "On our structures, mostly of non-metals, VASP's single points repeated 133 of r²SCAN+rVV10's barriers to 0.008 eV on average (1% of their mean size), and 159 reaction energies to 0.012 eV (1%). A finer k-mesh moved such values by under 0.01 eV on average (under 1%), and by 0.17 eV at most.", "Energies are electronic ones, extrapolated to no smearing, with no zero-point, thermal or entropy terms and no spin–orbit coupling. They hold for this slab and coverage, and the slab's size wasn't varied for this case."], "reacting_bonds": {"where_the_product's_search_began": "one BH₃ stays on a surface Si atom", "bonds_to_form": ["B159–Si12"], "bonds_to_break": ["B159–B160", "B159–H161", "B160–H162"], "bonds_free_to_break_or_stay": ["B159–H164"]}, "outcome": "No path for this step was found, so the barrier is unknown. One search ended thus: “It reacted in another way first.” The product is the lowest that a separate search with the potential found, relaxed by DFT.", "values": [{"quantity": "barrier", "definition": "No path was found.", "eV": null}, {"quantity": "adsorption energy", "definition": "The energy of the adsorbed complex less that of the reactants apart. It's negative where the gas binds, before it reacts. Only places near the reacting sites were searched.", "eV": {"r²SCAN+rVV10": -0.26, "HSE06-D3(BJ)": -0.36, "rev-vdW-DF2": -0.28, "RPBE": 0.18}, "agreement": "The slab's 3 methods with dispersion agree on the sign, and span 0.10 eV, or 38% of r²SCAN+rVV10's value. RPBE, without dispersion, has the opposite sign to r²SCAN+rVV10.", "zero_point_term_to_add_eV": {"r²SCAN+rVV10": 0.01}}, {"quantity": "reaction energy", "definition": "The energy of the products apart less that of the reactants apart. It's negative where the step releases energy.", "eV": {"r²SCAN+rVV10": -0.17, "HSE06-D3(BJ)": -0.11, "rev-vdW-DF2": -0.04, "RPBE": 0.13}, "agreement": "The slab's 3 methods with dispersion agree on the sign, and span 0.13 eV, or 76% of r²SCAN+rVV10's value. RPBE, without dispersion, has the opposite sign to r²SCAN+rVV10.", "zero_point_term_to_add_eV": {"r²SCAN+rVV10": -0.18}}], "notes": ["HSE06-D3(BJ)'s values are less sure, since the program warned of the adsorbed complex (dispersion reference change)."], "states": {"about": "All of these are r²SCAN+rVV10's, unless a key names another method. An atom's number is its place in the cell, and a bonded neighbour is any atom within about 1.3 times the sum of the covalent radii, which at a saddle can be a mere contact. Energies count from the surface before the step, with any arriving gas far away. Stiff vibrations are the harmonic ones above 1300 cm⁻¹, of the atoms around the reacting bonds alone. Bader's charges are left out where their basins were doubtful, and on a slab with covalent bonds between like atoms, where their signs can mislead. Löwdin's are on another scale, and are too positive by the electrons that their orbitals miss, as their mean shows. A slab's gap and edges are those of the whole thin slab at its k-points, surface states and underside included, so they aren't the material's own. Those points omit Γ, so they can overstate even the slab's gap, and serve only to compare states. Where a molecule has no bound empty level, its LUMO is a state of its box. The dipole is the whole cell's, and is positive where its positive end is on top.", "in_order": [{"state": "the surface before the step", "is": "a minimum", "bonded_neighbours_Å": {"Si12": "Si11 2.28, Si24 2.36, Si28 2.38"}, "loewdin_charges_e": {"Si12": -0.13, "mean of all atoms": 0.04}, "gap_eV": {"r²SCAN+rVV10": 1.09, "HSE06-D3(BJ)": 1.47}, "band_edges_from_the_vacuum_eV": {"r²SCAN+rVV10": {"highest_filled": -5.07, "lowest_empty": -3.98}, "HSE06-D3(BJ)": {"highest_filled": -5.24, "lowest_empty": -3.77}}, "dipole_e_Å": 0.2}, {"state": "the arriving gas", "is": "a molecule of B₂H₆", "lengths_Å": {"B159–B160": 1.75, "B159–H161": 1.31, "B160–H162": 1.31, "B159–H164": 1.19}, "stiff_vibrations_per_cm": [1711, 1884, 2027, 2189, 2600, 2614, 2691, 2706], "bonded_neighbours_Å": {"B159": "H163 1.19, H164 1.19, H162 1.31, H161 1.31, B160 1.75", "B160": "H166 1.19, H165 1.19, H161 1.31, H162 1.31, B159 1.75", "H161": "B160 1.31, B159 1.31", "H162": "B159 1.31, B160 1.31"}, "loewdin_charges_e": {"B159": -0.15, "B160": -0.15, "H161": 0.21, "H162": 0.21, "mean of all atoms": 0.05}, "homo_lumo_gap_eV": {"r²SCAN+rVV10": 6.54, "HSE06-D3(BJ)": 7.48}}, {"state": "the adsorbed complex", "is": "a minimum off the path, the lowest that was found with the gas whole, which may lie at another site", "energy_eV": -0.26, "lengths_Å": {"B159–B160": 1.75, "B159–H161": 1.31, "B160–H162": 1.32, "B159–H164": 1.21, "H164–Si12": 2.23, "B159–Si12": 3.14}, "stiff_vibrations_per_cm": [1682, 1854, 2033, 2172, 2432, 2618, 2665, 2713], "bonded_neighbours_Å": {"Si12": "Si11 2.31, Si24 2.32, Si28 2.34", "B159": "H163 1.19, H164 1.21, H161 1.31, H162 1.31, B160 1.75", "B160": "H166 1.19, H165 1.19, H162 1.32, H161 1.32, B159 1.75", "H161": "B159 1.31, B160 1.32", "H162": "B159 1.31, B160 1.32", "H164": "B159 1.21"}, "loewdin_charges_e": {"Si12": 0.24, "B159": -0.15, "B160": -0.15, "H161": 0.2, "H162": 0.23, "H164": 0.05, "mean of all atoms": 0.04}, "gap_eV": {"r²SCAN+rVV10": 1.26, "HSE06-D3(BJ)": 1.66}, "dipole_e_Å": 0.36}, {"state": "the surface after the step", "is": "a minimum", "lengths_Å": {"B159–Si12": 2.26, "B159–H164": 1.42}, "stiff_vibrations_per_cm": [1304, 1716, 2520, 2612], "bonded_neighbours_Å": {"Si12": "H164 1.61, B159 2.26, Si24 2.32, Si28 2.34, Si11 2.35", "B159": "H163 1.20, H162 1.20, H164 1.42, Si11 2.04, Si12 2.26", "H162": "B159 1.20"}, "loewdin_charges_e": {"Si12": 0.3, "B159": -0.49, "H162": 0.08, "mean of all atoms": 0.04}, "gap_eV": {"r²SCAN+rVV10": 1.86, "HSE06-D3(BJ)": 2.3}, "band_edges_from_the_vacuum_eV": {"r²SCAN+rVV10": {"highest_filled": -5.37, "lowest_empty": -3.51}, "HSE06-D3(BJ)": {"highest_filled": -5.61, "lowest_empty": -3.31}}, "dipole_e_Å": 0.13, "other_bonds_since_the_reactants": "Si11–B159 and Si12–H164 formed"}, {"state": "the leaving gas", "is": "a molecule of BH₃", "stiff_vibrations_per_cm": [2563, 2692, 2693], "bonded_neighbours_Å": {"B160": "H161 1.19, H166 1.19, H165 1.19", "H161": "B160 1.19"}, "loewdin_charges_e": {"B160": 0.02, "H161": 0.06, "mean of all atoms": 0.05}, "homo_lumo_gap_eV": {"r²SCAN+rVV10": 6.27, "HSE06-D3(BJ)": 7.17}}]}, "structures": {"about": "Positions in Å of the reacting groups and the atoms that hold them, with the vacuum along +z. The slab is periodic in its plane, so two bonded atoms may be printed a cell apart. The minima and saddles are r²SCAN+rVV10's.", "the surface before the step": "Si11 8.71 7.54 14.56; Si12 10.92 7.66 15.14; Si24 11.36 5.77 13.79; Si28 11.41 9.57 13.81", "the surface after the step": "Si11 8.33 7.54 14.97; Si12 10.66 7.66 14.73; Si24 11.37 5.68 13.74; Si28 11.41 9.66 13.77; B159 9.48 7.63 16.65; H162 9.45 8.69 17.22; H163 9.52 6.61 17.29; H164 10.87 7.65 16.33"}, "run_times": ["relaxations with the learned potential PET-MAD and D3(BJ) (158 atoms): 54 s on 8 vCPUs (AMD EPYC).", "search for the step's paths with the learned potential PET-MAD and D3(BJ), 2 runs (166 atoms): 5,074 to 5,633 s each on 16 vCPUs (AMD EPYC, Intel Xeon).", "r²SCAN+rVV10 relaxation in our DFT code, with the learned potential PET-MAD choosing the steps, 13 runs (158 to 166 atoms): 62 to 287 s each on 16 vCPUs (AMD EPYC, Intel Xeon).", "r²SCAN+rVV10 single point in our DFT code, with a search for lower electronic states, 13 runs (158 to 166 atoms): 108 to 283 s each on 16 vCPUs (AMD EPYC, Intel Xeon).", "r²SCAN+rVV10 relaxation of a molecule in our DFT code, with the learned potential PET-MAD choosing the steps, 2 runs (4 to 8 atoms): 18 to 28 s each on 8 vCPUs (AMD EPYC, Intel Xeon).", "r²SCAN+rVV10 single point of a molecule in our DFT code, with a search for lower electronic states, 2 runs (4 to 8 atoms): 19 to 31 s each on 8 vCPUs (AMD EPYC, Intel Xeon).", "r²SCAN+rVV10 search for saddles and their ends in our DFT code, with the learned potential PET-MAD choosing the steps, 2 runs (166 atoms): 3,110 to 10,958 s each on 16 vCPUs (AMD EPYC).", "search for the lowest product with the learned potential PET-MAD and D3(BJ) (166 atoms): 389 s on 16 vCPUs (AMD EPYC).", "rev-vdW-DF2 single point of a molecule in our DFT code, with a search for lower electronic states, 2 runs (4 to 8 atoms): 9 to 25 s each on 8 vCPUs (AMD EPYC, Intel Xeon).", "RPBE single point of a molecule in our DFT code, with a search for lower electronic states, 2 runs (4 to 8 atoms): 6 to 8 s each on 8 vCPUs (AMD EPYC).", "HSE06-D3(BJ) single point of a molecule in our DFT code, with a search for lower electronic states, 2 runs (4 to 8 atoms): 13 s each on 8 vCPUs (AMD EPYC).", "rev-vdW-DF2 single point in our DFT code, with a search for lower electronic states, 4 runs (158 to 166 atoms): 72 to 226 s each on 16 vCPUs (AMD EPYC, Intel Xeon).", "RPBE single point in our DFT code, with a search for lower electronic states, 4 runs (158 to 166 atoms): 48 to 95 s each on 16 vCPUs (AMD EPYC).", "HSE06-D3(BJ) single point in our DFT code, with a search for lower electronic states, 3 runs (158 to 166 atoms): 20 to 21 s each on one H200.", "r²SCAN+rVV10 force constants by finite differences in our DFT code, 4 runs (158 to 166 atoms): 240 to 1,220 s each on 16 vCPUs (AMD EPYC).", "r²SCAN+rVV10 force constants by finite differences in our DFT code, 2 runs (4 to 8 atoms): 83 to 97 s each on 8 vCPUs (AMD EPYC, Intel Xeon).", "HSE06-D3(BJ) single point in our DFT code, with a search for lower electronic states (166 atoms): 30 s on one H100.", "ωB97M-V single point in our DFT code, with a search for lower electronic states (166 atoms): 76 s on one H200."]}